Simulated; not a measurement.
{"formula": "DyMoO4Br", "space_group": "P-1", "property": "large polarons", "method": {"name": "r²SCAN, by Fröhlich's model and Feynman's solution of it, from the band masses, the Born charges and the vibrations at Γ", "program": "our DFT code", "known_error": "In our tests on six simple semiconductors and halides, the electrons' coupling lay within 20% of the value that follows from measurements in five (listed by Devreese, arXiv:cond-mat/0004497) and was half of it in CuCl (whose measured phonon we took from memory), and holes, edges of d or f bands and compounds of Pb, Bi or Po weren't tested; none of those tests used our PAW files with 4f in the core."}, "notes": ["Spin–orbit coupling is left out. Where an edge is made of the levels of Br, other than s levels, it can change that carrier's mass severalfold, and the other values change with the mass.", "With 4f held in the core, the band edges are those of the other electrons, and the real crystal may have a 4f level between them.", "Masses are in electron masses, at the polar phonons' energy from each band edge, and α is the Fröhlich coupling. The model leaves out short-range forces, which can trap a carrier whatever its α.", "Here k is in the reciprocal vectors of the cell that is given.", "The remaining notes are on the crystal's structure and ground state.", "Dy is calculated as trivalent, with its 4f electrons held in the core, so their moment and levels are left out. Its PAW file is pslibrary's, regenerated with an added f projector that was set by agreement with VASP.", "The gap in r²SCAN is usually too narrow, but the 4f levels that are left out, above all Pr's and Tb's, can really lie inside a wide gap, and make the real one narrower still."], "caution": "Some of these results are doubtful; see the notes after them.", "structure": {"cell": {"a": 6.895, "b": 7.209, "c": 10.859, "alpha": 103.78, "beta": 107.73, "gamma": 94.25}, "sites": [["Dy", "2i", 0.1171, 0.3406, 0.2334], ["Dy", "2i", 0.157, 0.1112, 0.7321], ["Mo", "2i", 0.2279, 0.8151, 0.1335], ["Mo", "2i", 0.2723, 0.5898, 0.6269], ["O", "2i", 0.0956, 0.0127, 0.1814], ["O", "2i", 0.134, 0.639, 0.1997], ["O", "2i", 0.1563, 0.7855, 0.702], ["O", "2i", 0.1611, 0.7326, 0.9589], ["O", "2i", 0.1679, 0.5065, 0.4503], ["O", "2i", 0.2246, 0.4043, 0.6983], ["O", "2i", 0.462, 0.3462, 0.3311], ["O", "2i", 0.5046, 0.1205, 0.7946], ["Br", "2i", 0.2391, 0.0005, 0.4799], ["Br", "2i", 0.3136, 0.284, 0.0195]], "relaxed_in": "r²SCAN", "starting_structure": "a calculated one from the Materials Project"}, "values": {"electron_frohlich_coupling": null, "electron_polaron_binding_meV": null, "electron_polaron_mass_m_e": null, "hole_frohlich_coupling": null, "hole_polaron_binding_meV": null, "hole_polaron_mass_m_e": null, "mean_longitudinal_polar_phonon_meV": null}, "ground_state": {"method": "r²SCAN", "program": "our DFT code", "energy_above_hull_meV_per_atom": 0, "magnetic_order_without_4f_moments": "none"}, "notes_on_the_results": {"notes": ["A polar vibration is so soft that the coupling depends on small errors in the forces. The lowest polar one lies at 24 cm⁻¹, and its kinetic energy is 64% Br, 17% Dy and 15% O. Adding (2.5 meV)² to the square of each vibration's energy changes the coupling by more than our limit of 8%.", "ε∞ is 3.78 and ε₀ is 10.8, and 1/ε∞ − 1/ε₀, as a mean over directions, is 0.172. The longitudinal polar modes that screen most lie between 14 and 118 meV. One mean stands for them only roughly. Of all this, only ε∞ counts as a value.", "Electrons, at the zone-boundary point k = (0.5, 0, −0.5): the conductivity mass is 1.7, and α uses ⟨√m⟩² = 1.7. Summed over the polar modes, α is 4.82, and with a mean phonon of 37 meV the length √(ħ/2mω) is 7.9 Å. The polaron is bound by 189 meV, and its mass is 6.1. None of these numbers for the electrons counts as a value, since they rest on that soft vibration.", "Holes, at the zone-boundary point k = (0, 0.5, −0.5): the conductivity mass is 1.2, and α uses ⟨√m⟩² = 3.0. Summed over the polar modes, α is 6.45, and with a mean phonon of 37 meV the length √(ħ/2mω) is 5.8 Å. The polaron is bound by 270 meV, and its mass is 400. With the band's anisotropy, the coupling is taken to add to the polaron's mass as α = 12.53 would in a round band. By direction and band, the masses run from about 0.38 to 53 or more, so one mass stands for them only roughly. The polaron's binding and mass are unsure, since so strongly coupled a carrier may well trap itself and hop, which a large polaron's model doesn't describe. None of these numbers for the holes counts as a value, since they rest on that soft vibration.", "The remaining notes are on the crystal's structure and ground state.", "Learned potentials relaxed some other structures of this formula and put them higher, and DFT didn't calculate them, so one may still be lower."]}, "run_times": {"this_property": ["Our DFT code, r²SCAN DFPT Γ-point phonons, permittivity and Born charges with their ground state (28 atoms, 40 k-points, 96-point k-mesh for the field's response in a reduced basis): 1.7 h on 16 vCPUs (Intel Xeon).", "Our DFT code, r²SCAN single point with band energies, 2 runs (28 atoms, 24 k-points, bands at 189 k-points): 44 to 99 s each on 16 vCPUs (Intel Xeon).", "Together these used 28 vCPU-hours."]}}